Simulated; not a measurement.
{"material": "amorphous Ga₂O₃", "defect": "interstitial Cl", "method": "These results are calculated by density functional theory, in the hybrid HSE06 unless a key names another functional. The film is modelled by 6 periodic cells, with no surface, which were chosen from 8 for a low energy and a wide gap. First the learned potential PET-MAD-S 1.6 quenched them from the melt at about 50 K/ps, with springs to keep hot anions from pairing. r²SCAN then aged each by keeping whichever of over 100 local disturbances lowered it, and r²SCAN+rVV10 relaxed it to zero stress. Plain r²SCAN then relaxed its atoms once more. Each site is a random hollow of a cell. The film only relaxes about the defect, and isn't melted or annealed with it, so an impurity that was there during growth may be bonded otherwise. The search can move the defect by a bond or more, and to another place at each charge. Our plane-wave PAW DFT code relaxed each charge at fixed volume and spin, first in r²SCAN (500 eV) from distorted starts and from the neighbouring charges' structures, and then in HSE06 (450 eV) from the best of those, at the k-point (¼, ¼, ¼), with Γ too for the band edges. Spin–orbit coupling and zero-point motion are left out. Charged cells have Kumagai and Oba's correction, and vertical levels that of Gake et al., both in our own code, with the film's dielectric constants from perturbation theory in r²SCAN, at Γ in one to three of its cells.", "known_error": "In our tests, mostly on vacancies, H and main-group guests in oxides and nitrides, a site's thermodynamic level in HSE06 moved by 0.05 eV in VASP at the same structures (root mean square), by 0.2 in a cell four times as large, and by 0.2 with 60% more starts, which moved a mean of six sites by 0.1. Most hardly moved, and a few by 1 eV or more. Those starts moved HSE06's vertical levels by 0.4 eV, and formation energies in both HSE06 and r²SCAN by 0.2, apart from two sites in Si₃N₄. Where we compared them, HSE06's gaps of such cells lay from about 1.5 eV under measured ones (SiO₂ and AlN) to about 1 over (Nb₂O₅), so whether a level near an edge is in a real film's gap isn't settled.", "check_against_measurements": "In HSE06, eleven vertical levels in amorphous oxides were 0.9 eV from measured absorption, photoemission and detrapping energies (root mean square), which misses our bar of 0.6, though an absorption also has the attraction that these leave out. The error in a change was 1.2 eV, against 2.1 for predicting none. HSE06's thermodynamic levels in two silicate glasses failed against redox potentials in melts: under 80% of pairs were in order, and changes were worse than predicting none. A melt compensates each charge and these cells don't, and the errors follow the defect's charge, by about 1 eV for each unit.", "definitions": "A level is the Fermi level at which two relaxed charges are equal in energy, whatever barrier lies between them. A vertical level keeps the atoms of its first charge, and has no attraction between electron and hole. Each method's edges are its own highest filled and lowest empty levels of the same cell with nothing added. They can be tail states, and they and the film's own traps can lie on the miscoordinated atoms that a fast quench leaves. U is the level at which a charge gains an electron less that at which it loses one. It is given only at sites where every carrier is on or beside the defect, so its mean needn't be the difference of the mean levels. A carrier counts as spread if under about half of it lies in a sphere of 15 atoms' volume. So small a cell can't hold a shallow, hydrogen-like state. A state with no unpaired electron is spin-restricted. Each method has its own state of each charge, which is the lowest that it found, except that one with a spread carrier has to be 0.7 eV lower to count, and one with a carrier trapped elsewhere 0.5 eV. Charges that weren't tried can be lower, as the film itself can trap further carriers. A bond is any contact within 0.45 Å of the covalent radii's sum that no third atom bridges at over 80°. Formation energies have the Fermi level at the method's own valence edge, and exchange atoms with Cl₂ molecules. They leave out what the glass itself gained, where undoing the defect shows a gain. An atom's spin or share is that in its Voronoi cell.", "charges_tried": ["+1", "0", "−1"], "site": "4 of 6", "place_angstrom": [5.88, 7.43, 8.16], "the_host_cells_atoms_by_number_of_bonds_in_r2scan": {"Ga": {"4": 15, "5": 23, "6": 4}, "O": {"3": 53, "4": 10}}, "structure_before_relaxing_made_from_the_r2scan_host": {"lattice_angstrom": [[10.569, -0.073, -0.268], [-0.071, 10.594, 0.08], [-0.266, 0.076, 10.57]], "positions_angstrom": {"Ga1": [5.75, 8.42, 4.75], "Ga2": [0.6, 3.63, 4.98], "Ga3": [1.84, 9.27, 3.07], "Ga4": [3.6, 7.51, 6.93], "Ga5": [6.19, 9.57, 7.2], "Ga6": [1.08, 9.78, 0.24], "Ga7": [9.38, 9.26, 2.07], "Ga8": [5.06, 2.81, 3.34], "Ga9": [3.12, 1.49, 0.92], "Ga10": [7.86, 6.61, 6.37], "Ga11": [5.91, 2.19, 6.37], "Ga12": [7.28, 0.48, 4.23], "Ga13": [10.01, 6.97, 4.43], "Ga14": [1.47, 3.83, 9.96], "Ga15": [7.93, 7.07, 0.19], "Ga16": [7.8, 3.69, 4.24], "Ga17": [5.35, 0.47, 9.79], "Ga18": [3.54, 5.74, 9.87], "Ga19": [9.54, 4.31, 1.7], "Ga20": [6.12, 4.52, 1.06], "Ga21": [9.98, 2.07, 9.99], "Ga22": [9.15, 9.82, 6.56], "Ga23": [0.94, 1.61, 7.55], "Ga24": [0.95, 8.21, 8.66], "Ga25": [3.84, 2.69, 8.31], "Ga26": [8.58, 10.05, 9.67], "Ga27": [7.16, 2.46, 9.34], "Ga28": [0.76, 6.53, 0.89], "Ga29": [4.34, 7.13, 2.34], "Ga30": [9.33, 5.62, 9.03], "Ga31": [4.71, 10.16, 2.38], "Ga32": [2.49, 4.43, 2.23], "Ga33": [7.83, 1.65, 1.48], "Ga34": [2.11, 6.01, 4.49], "Ga35": [7.45, 6.41, 3.06], "Ga36": [10.12, 1.03, 3.78], "Ga37": [4.97, 4.96, 5.73], "Ga38": [6.31, 5.44, 8.51], "Ga39": [8.95, 3.47, 7.28], "Ga40": [2.84, 1.27, 5.24], "Ga41": [1.12, 9.18, 5.79], "Ga42": [4.0, 8.6, 9.93], "O43": [0.43, -0.04, 6.88], "O44": [8.92, 7.64, 2.99], "O45": [-0.41, 0.32, 0.46], "O46": [7.54, 6.81, 8.97], "O47": [5.89, 4.25, 4.35], "O48": [6.12, 6.02, 6.78], "O49": [4.56, 4.07, 2.01], "O50": [2.29, 5.37, 0.38], "O51": [9.59, 3.0, 3.75], "O52": [5.73, 6.98, 3.63], "O53": [3.86, 1.63, 9.93], "O54": [7.19, 0.71, 10.33], "O55": [4.38, 1.34, 2.3], "O56": [2.17, 10.56, 1.52], "O57": [2.04, 2.95, 1.13], "O58": [0.43, 5.53, 5.16], "O59": [4.7, 8.76, 6.19], "O60": [2.31, 4.08, 4.12], "O61": [7.86, 4.58, 2.51], "O62": [4.3, 7.1, 0.54], "O63": [6.68, 6.37, 1.3], "O64": [6.91, 2.1, 3.29], "O65": [10.26, 9.3, 9.02], "O66": [3.53, 6.12, 5.72], "O67": [3.68, 8.76, 2.95], "O68": [2.22, 9.07, 9.74], "O69": [0.75, 8.31, 1.51], "O70": [6.37, 0.44, 5.93], "O71": [5.17, 9.58, 8.74], "O72": [8.52, 0.3, 2.54], "O73": [7.92, 9.82, 7.95], "O74": [8.43, 8.77, 0.51], "O75": [5.74, 1.76, 8.3], "O76": [0.14, 10.06, 3.44], "O77": [9.33, 5.82, 0.39], "O78": [2.75, 1.69, 7.1], "O79": [1.07, 1.89, 9.39], "O80": [8.8, 1.91, 8.52], "O81": [5.22, 4.94, 9.88], "O82": [4.89, 3.67, 7.04], "O83": [0.3, 6.75, 9.53], "O84": [6.77, 2.88, 0.52], "O85": [4.49, 2.01, 4.93], "O86": [3.97, 7.07, 8.64], "O87": [7.25, 8.35, 5.93], "O88": [0.05, 3.09, 6.8], "O89": [1.87, 8.08, 7.09], "O90": [2.86, 4.19, 8.85], "O91": [5.04, 9.78, 0.63], "O92": [2.44, 10.11, 4.85], "O93": [8.91, 0.4, 5.08], "O94": [0.57, 5.19, 2.26], "O95": [6.11, 9.78, 3.55], "O96": [9.38, 2.64, 0.97], "O97": [9.92, 8.24, 5.85], "O98": [7.6, 4.12, 8.68], "O99": [9.11, 5.48, 7.18], "O100": [8.26, 5.86, 4.7], "O101": [1.15, 1.82, 4.69], "O102": [10.25, 3.99, 9.39], "O103": [7.62, 3.04, 6.01], "O104": [1.25, 7.81, 4.33], "O105": [2.91, 6.18, 2.83], "Cl106": [5.88, 7.43, 8.16]}}, "gap_in_hse06_ev": 3.67, "gap_in_r2scan_ev": 2.52, "levels": [{"charges": "+1/0", "above_valence_edge_in_hse06_ev": 2.34, "below_conduction_edge_in_hse06_ev": 1.34, "above_valence_edge_in_r2scan_ev": 1.33}, {"charges": "0/−1", "above_valence_edge_in_hse06_ev": 1.4, "below_conduction_edge_in_hse06_ev": 2.27, "above_valence_edge_in_r2scan_ev": 0.64}, {"charges": "+1/−1", "above_valence_edge_in_hse06_ev": 1.87, "below_conduction_edge_in_hse06_ev": 1.81, "above_valence_edge_in_r2scan_ev": 0.99}], "vertical_levels": [{"from_charge": "0", "to_charge": "−1", "above_valence_edge_in_hse06_ev": 3.45, "below_conduction_edge_in_hse06_ev": 0.23}], "u_by_charge_in_hse06_ev": {"0": -0.94}, "states_in_hse06": [{"charge": "+1", "unpaired_electrons": 0, "carriers": "on or beside the defect", "lowest_of_the_charges_tried_at_fermi_levels": "below 1.87 eV", "formation_energy_in_hse06_ev": -0.14, "formation_energy_in_r2scan_ev": 0.48, "correction_included_in_hse06_ev": 0.25, "bonds_of_the_added_Cl": "O at 1.64, Ga at 2.65 Å", "new_bonds_between_anions": ["O46–Cl106 at 1.64 Å"], "unpaired_electrons_tried_in_either_method": [0, 2], "starts": {"HSE06": 1, "r²SCAN": 32}, "largest_force_ev_per_angstrom": 0.043, "relaxed_positions_of_atoms_that_moved_over_0.15_angstrom": {"Ga7": [9.38, 9.42, 2.01], "Ga10": [7.91, 6.69, 6.56], "Ga12": [7.27, 0.34, 4.16], "Ga13": [9.85, 6.98, 4.32], "Ga15": [8.15, 7.03, 1.14], "Ga16": [8.1, 3.25, 4.23], "Ga19": [9.51, 4.31, 1.53], "Ga20": [5.97, 4.47, 0.94], "Ga28": [1.12, 6.6, 1.0], "Ga35": [6.93, 5.75, 3.51], "Ga36": [10.39, 0.94, 4.11], "Ga37": [4.88, 5.08, 5.63], "Ga38": [6.0, 4.93, 8.19], "Ga40": [3.0, 1.14, 5.35], "O43": [0.37, 0.01, 6.74], "O44": [9.03, 7.64, 2.72], "O46": [8.13, 7.22, 8.52], "O51": [9.81, 2.71, 3.84], "O52": [5.44, 6.9, 3.82], "O58": [0.32, 5.51, 5.0], "O61": [8.18, 4.46, 2.84], "O63": [6.61, 6.1, 1.67], "O71": [5.04, 9.71, 8.71], "O72": [8.27, 0.16, 2.47], "O77": [8.94, 5.63, 0.29], "O78": [2.84, 1.56, 7.2], "O81": [5.1, 4.81, 9.79], "O83": [0.32, 6.77, 9.72], "O85": [4.53, 2.13, 5.02], "O87": [7.18, 8.45, 6.05], "O94": [0.55, 5.18, 2.08], "O100": [8.17, 6.21, 4.79], "O101": [1.4, 1.85, 4.84], "O105": [2.74, 6.26, 2.68], "Cl106": [6.67, 7.25, 9.27]}}, {"charge": "0", "unpaired_electrons": 1, "carriers": "on or beside the defect", "formation_energy_in_hse06_ev": 2.2, "formation_energy_in_r2scan_ev": 1.81, "bonds_of_the_added_Cl": "Ga at 2.45 Å", "atoms_with_most_spin": [{"atom": "O46", "spin": 0.59, "from_the_added_atom_angstrom": 2.2, "bonds": "Ga at 2.02, Ga at 2.04, Ga at 2.07 Å"}, {"atom": "Cl106", "spin": 0.35}], "unpaired_electrons_tried_in_either_method": [1], "starts": {"HSE06": 2, "r²SCAN": 22}, "largest_force_ev_per_angstrom": 0.021, "relaxed_positions_of_atoms_that_moved_over_0.15_angstrom": {"Ga7": [9.37, 9.51, 1.88], "Ga10": [7.97, 6.76, 6.59], "Ga13": [9.85, 7.02, 4.26], "Ga14": [1.36, 3.69, 9.96], "Ga15": [8.15, 7.01, 1.13], "Ga16": [8.13, 3.27, 4.25], "Ga18": [3.41, 5.64, 9.73], "Ga19": [9.49, 4.26, 1.46], "Ga20": [5.87, 4.55, 0.93], "Ga21": [9.87, 1.73, 9.99], "Ga24": [1.19, 8.12, 8.73], "Ga26": [8.76, 9.22, 9.39], "Ga28": [1.18, 6.54, 1.05], "Ga30": [9.47, 5.75, 9.06], "Ga35": [6.96, 5.75, 3.52], "Ga36": [10.41, 0.95, 4.05], "Ga37": [4.93, 5.1, 5.63], "Ga38": [6.01, 5.06, 8.23], "Ga39": [9.06, 3.53, 7.42], "Ga40": [3.0, 1.16, 5.36], "O43": [0.38, 0.03, 6.71], "O44": [9.06, 7.69, 2.66], "O45": [-0.42, 0.02, 0.48], "O46": [8.51, 7.44, 8.46], "O50": [2.38, 5.19, 0.37], "O51": [9.83, 2.72, 3.81], "O52": [5.44, 6.89, 3.83], "O54": [7.03, 0.91, 10.4], "O58": [0.3, 5.53, 4.99], "O61": [8.26, 4.5, 2.87], "O63": [6.59, 6.11, 1.69], "O65": [10.52, 9.31, 8.89], "O68": [2.37, 9.1, 9.77], "O69": [0.97, 8.31, 1.48], "O72": [8.27, 0.2, 2.45], "O73": [7.96, 10.03, 7.95], "O77": [9.02, 5.65, 0.27], "O78": [2.83, 1.57, 7.2], "O79": [0.97, 1.78, 9.4], "O81": [5.0, 4.71, 9.76], "O82": [4.93, 3.86, 7.05], "O83": [0.48, 6.76, 9.73], "O84": [6.95, 3.14, 0.64], "O85": [4.53, 2.15, 5.03], "O86": [3.71, 7.05, 8.6], "O87": [7.23, 8.51, 6.04], "O90": [2.7, 4.07, 8.74], "O94": [0.54, 5.11, 2.08], "O96": [9.44, 2.49, 0.96], "O100": [8.16, 6.31, 4.79], "O101": [1.4, 1.86, 4.83], "O105": [2.71, 6.23, 2.67], "Cl106": [6.49, 7.16, 9.39]}}, {"charge": "−1", "unpaired_electrons": 0, "lowest_of_the_charges_tried_at_fermi_levels": "above 1.87 eV", "formation_energy_in_hse06_ev": 3.6, "formation_energy_in_r2scan_ev": 2.45, "correction_included_in_hse06_ev": 0.02, "bonds_of_the_added_Cl": "Ga at 2.46, Ga at 2.57, Ga at 2.61 Å", "other_minima": [{"uncorrected_energy_over_this_in_hse06_ev": 0.14, "unpaired_electrons": 0}], "unpaired_electrons_tried_in_either_method": [0], "starts": {"HSE06": 2, "r²SCAN": 18}, "largest_force_ev_per_angstrom": 0.027, "relaxed_positions_of_atoms_that_moved_over_0.15_angstrom": {"Ga6": [1.28, 9.78, 0.29], "Ga7": [9.42, 9.54, 1.85], "Ga10": [8.03, 6.76, 6.58], "Ga13": [9.85, 7.03, 4.19], "Ga14": [1.33, 3.67, 9.95], "Ga15": [8.11, 7.06, 1.03], "Ga16": [8.13, 3.3, 4.24], "Ga18": [3.35, 5.65, 9.71], "Ga19": [9.46, 4.33, 1.37], "Ga20": [5.83, 4.58, 0.92], "Ga21": [9.86, 1.67, 10.02], "Ga22": [9.01, 9.79, 6.4], "Ga24": [1.19, 8.22, 8.75], "Ga26": [8.73, 8.97, 9.2], "Ga28": [1.22, 6.54, 1.03], "Ga30": [9.55, 5.82, 8.95], "Ga35": [6.98, 5.78, 3.49], "Ga36": [10.37, 0.95, 4.01], "Ga37": [4.97, 5.14, 5.65], "Ga38": [6.01, 5.14, 8.28], "Ga39": [9.06, 3.5, 7.44], "Ga40": [2.99, 1.17, 5.35], "Ga42": [4.16, 8.5, 9.92], "O43": [0.34, -0.01, 6.74], "O44": [9.04, 7.7, 2.59], "O45": [-0.21, 0.15, 0.72], "O46": [8.78, 7.42, 8.21], "O50": [2.37, 5.13, 0.38], "O51": [9.81, 2.72, 3.79], "O52": [5.44, 6.88, 3.84], "O54": [7.0, 0.94, 10.42], "O56": [2.39, 10.53, 1.6], "O57": [1.95, 2.82, 1.16], "O58": [0.29, 5.53, 4.97], "O61": [8.26, 4.52, 2.84], "O62": [4.2, 6.97, 0.53], "O63": [6.57, 6.15, 1.67], "O65": [10.52, 9.39, 9.01], "O68": [2.41, 9.17, 9.76], "O69": [1.03, 8.31, 1.51], "O71": [5.05, 9.73, 8.66], "O72": [8.31, 0.23, 2.44], "O73": [7.95, 10.02, 7.92], "O74": [8.49, 8.73, 0.37], "O75": [5.67, 1.9, 8.26], "O77": [9.02, 5.72, 0.19], "O78": [2.82, 1.58, 7.2], "O79": [0.94, 1.79, 9.39], "O81": [4.95, 4.72, 9.76], "O82": [4.94, 3.9, 7.06], "O83": [0.59, 6.79, 9.71], "O84": [6.91, 3.18, 0.65], "O85": [4.51, 2.18, 5.02], "O86": [3.65, 7.05, 8.58], "O87": [7.23, 8.54, 5.98], "O90": [2.66, 4.06, 8.73], "O94": [0.51, 5.13, 2.06], "O97": [9.86, 8.33, 5.6], "O99": [9.19, 5.32, 7.14], "O100": [8.17, 6.34, 4.76], "O101": [1.38, 1.83, 4.82], "O105": [2.7, 6.2, 2.68], "Cl106": [6.36, 7.26, 9.46]}}]}